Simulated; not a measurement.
{"formula": "RhAuIn2", "space_group": "P4/mmm", "property": "orbital make-up of the electronic states", "method": {"name": "r²SCAN, with Löwdin's projections of the states", "program": "our DFT code", "known_error": "In our tests on 61 crystals, our DFT code and VASP agreed within 0.05 eV on a centre and 1 point on a share nine times in ten, but another choice of orbitals often changes a share by 10 to 60% of itself, and typically moves a centre by 0.1 eV, or by 0.3 for an early metal's d and 0.7 for a metal's p."}, "notes": ["Our DFT code projects the states on free atoms' orbitals, made orthogonal by Löwdin's method, and our own script averages over energy, so counts and shares are approximate.", "A shell's centre is the mean energy of the middle 80% of its filled states, over all its element's atoms, and its marks are the means around their 10% and 90% points. Its count includes its share of the bonds, so a formally empty shell has one too.", "Energies are from the Fermi level, and states are counted down to −12 eV, or −17 for In 5s and In 5p. A shell may have gaps between its marks, so its centre is a mean and needn't be a level. Weight in a distant band can pull a mark far out, and the centre too.", "Densities of states are of both spins, and are converged to about 5%, except beside narrow peaks and in dips. Those at the Fermi level are averaged over about 0.1 eV, so beside a steep edge they take in its tail.", "The rest of the states lies in shells that aren't named, such as most elements' outer s, or in no orbital, as between the atoms. Most metals' empty p shells aren't projected on, so their neighbours' counts and shares take in part of that weight.", "These states are calculated without spin–orbit coupling, which would split Au 5d and In 5p."], "values": {"filled_shells": {"Rh 4d": {"electrons_per_atom": 8.5, "centre_eV": -2.45, "lower_mark_eV": -4.4, "upper_mark_eV": -1.1}, "Au 5d": {"electrons_per_atom": 9.6, "centre_eV": -5.12, "lower_mark_eV": -6.5, "upper_mark_eV": -3.7}, "In 5s": {"electrons_per_atom": 1.0, "centre_eV": -6.84, "lower_mark_eV": -9.5, "upper_mark_eV": -2.5}, "In 5p": {"electrons_per_atom": 2.1, "centre_eV": -4.35, "lower_mark_eV": -8.2, "upper_mark_eV": -1.1}}, "states_at_the_fermi_level_per_eV_per_atom": 0.47, "mean_states_per_eV_per_atom_in_ranges_from_the_fermi_level": {"−1.5 to 0 eV": 0.41, "−0.3 to 0 eV": 0.39, "0 to 0.3 eV": 0.46, "0 to 1.5 eV": 0.35}, "shares_at_the_fermi_level_percent": {"Rh 4d": 44, "In 5p": 28, "In 5s": 15, "Au 5d": 4, "the rest": 9}, "states_at_the_fermi_level_per_eV_per_atom_of_its_element": {"Rh 4d": 0.82, "Au 5d": 0.081, "In 5s": 0.14, "In 5p": 0.26}}, "structure": {"cell": {"a": 3.188, "c": 7.122}, "sites": [["Rh", "1a", 0, 0, 0], ["Au", "1b", 0, 0, 0.5], ["In", "2h", 0.5, 0.5, 0.2296]], "relaxed_in": "r²SCAN", "starting_structure": "a calculated one from the Alexandria database"}, "ground_state": {"method": "r²SCAN", "program": "our DFT code", "energy_above_hull_meV_per_atom": 104, "magnetic_order": "none"}, "notes_on_the_results": {"notes": ["Within 1.5 eV of the Fermi level the density of states, per eV and atom and averaged over about 0.1 eV, is highest (0.86) at the lower end of that range. Within 1.5 eV of the Fermi level it is lowest (0.23) at +1.05 eV."]}, "run_times": {"this_property": ["Our DFT code, r²SCAN single point with density of states (4 atoms, 605 k-points, 3,969-point k-mesh for the density of states): 29 s on 4 vCPUs (Intel Xeon)."]}}